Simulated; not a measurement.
{"formula": "GeB3", "space_group": "Imma", "property": "Seebeck coefficient against doping and temperature", "of": {"carriers": "electrons"}, "method": {"name": "Boltzmann equation at a constant relaxation time, on HSE06's bands with spin–orbit coupling, as our own script fitted them to its levels and r²SCAN's", "program": "The DFT code and BoltzTraP2 26.3.1", "known_error": "In our only tests with gaps over 1 eV in r²SCAN, on three oxides and TiCoSb, whose gaps reach 2.2 eV, it fell short of all 14 measured coefficients, typically by a third."}, "notes": ["BoltzTraP2 interpolated the bands from 323 k-points that symmetry leaves distinct, and misses further points near the edges by about 2 meV.", "Each mass is that of one parabolic band with as many electrons and the same conductivity or Seebeck coefficient.", "The values without an axis are for grains of all orientations side by side.", "While one sign of carrier conducts, the coefficient depends on how the relaxation time changes with energy, and not on its length. The second set of values has scattering in proportion to the density of states, which in doped crystals missed measurements by more, nearly always falling short, and sometimes had the wrong sign.", "The highest power factor is sought among the dopings of 10¹⁷ to 10²¹ per cm³ that give the coefficient the carriers' own sign, and leave the Fermi level within 0.5 eV of the gap.", "Doping only moves the Fermi level in the static crystal's bands, which is crude at 10²¹ per cm³. Phonon drag and polarons are left out, and whether the crystal can be so doped or so heated isn't calculated.", "The remaining notes are on the crystal's structure and ground state.", "The gap in r²SCAN is typically 20 to 30% too narrow, by our tests."], "values": {"net_doping_per_cm3": [1e+18, 1e+19, 1e+20, 1e+21], "seebeck_coefficient_microvolt_per_K": {"300 K": [-539, -342, -156, -31], "600 K": [-618, -420, -226, -58], "900 K": [-660, -462, -266, -83]}, "seebeck_coefficient_with_scattering_by_density_of_states_microvolt_per_K": {"300 K": [-491, -296, -123, -28], "600 K": [-591, -394, -207, -47], "900 K": [-641, -443, -249, -61]}, "seebeck_coefficient_by_axis_microvolt_per_K": {"a": {"300 K": [-583, -385, -193, -36], "600 K": [-654, -456, -258, -66], "900 K": [-689, -490, -292, -96]}, "b": {"300 K": [-522, -325, -138, -26], "600 K": [-597, -399, -205, -48], "900 K": [-639, -440, -244, -67]}, "c": {"300 K": [-552, -355, -169, -32], "600 K": [-631, -433, -238, -63], "900 K": [-671, -473, -275, -88]}}, "conductivity_over_relaxation_time_1e18_per_ohm_m_s": {"300 K": [0.042, 0.42, 4.0, 33], "600 K": [0.038, 0.38, 3.7, 33], "900 K": [0.035, 0.35, 3.5, 32]}, "conductivity_over_relaxation_time_by_axis_1e18_per_ohm_m_s": {"a": {"300 K": [0.016, 0.16, 1.8, 26], "600 K": [0.02, 0.2, 2.1, 25], "900 K": [0.022, 0.22, 2.2, 25]}, "b": {"300 K": [0.073, 0.72, 6.3, 36], "600 K": [0.055, 0.55, 5.1, 35], "900 K": [0.047, 0.47, 4.5, 33]}, "c": {"300 K": [0.038, 0.38, 3.8, 38], "600 K": [0.038, 0.38, 3.8, 38], "900 K": [0.038, 0.38, 3.8, 37]}}, "fermi_level_above_the_conduction_band_bottom_eV": {"300 K": [-0.1, -0.04, 0.04, 0.26], "600 K": [-0.25, -0.13, 0.0, 0.26], "900 K": [-0.42, -0.24, -0.05, 0.25]}, "conductivity_mass_in_electron_masses": {"300 K": [0.67, 0.67, 0.71, 0.85], "600 K": [0.75, 0.75, 0.77, 0.86], "900 K": [0.8, 0.8, 0.81, 0.89]}, "seebeck_mass_in_electron_masses": {"300 K": [1.4, 1.4, 1.4, 1.0], "600 K": [1.3, 1.3, 1.3, 0.99], "900 K": [1.2, 1.2, 1.2, 0.96]}, "highest_power_factor_over_relaxation_time_1e10_W_per_m_K2_s": {"300 K": 9.7, "600 K": 21, "900 K": 31}, "doping_at_that_power_factor_per_cm3": {"300 K": 1e+20, "600 K": 2e+20, "900 K": 3e+20}, "seebeck_coefficient_at_that_power_factor_microvolt_per_K": {"300 K": -153, "600 K": -162, "900 K": -167}, "gap_of_these_bands_eV": 2.29}, "structure": {"cell": {"a": 8.471, "b": 12.801, "c": 6.273}, "sites": [["Ge", "8h", 0, 0.1521, 0.0037], ["Ge", "8i", 0.2262, 0.25, 0.5595], ["B", "8h", 0, 0.0673, 0.7254], ["B", "8h", 0, 0.072, 0.2803], ["B", "16j", 0.1086, 0.1099, 0.5031], ["B", "16j", 0.1749, 0.0015, 0.3449]], "relaxed_in": "r²SCAN", "starting_structure": "a guess, made by putting other elements into another crystal's structure, and relaxing or resizing it with learned potentials"}, "ground_state": {"method": "r²SCAN", "program": "dft", "energy_above_hull_meV_per_atom": 0, "magnetic_order": "none"}, "notes_on_the_results": {"notes": ["The bands are r²SCAN's, corrected by a fit to HSE06's own levels at 48 k-points. Near the edges the fit misses a point that is left out of it by about 10 meV, on average.", "The bands have a gap of 2.29 eV, against a gap of 1.87 eV in r²SCAN with spin–orbit coupling.", "Within 0.3 eV of their bottom, the conduction bands have minima at a point near k = (0.01, 0.37, 0) (2 valleys). Here k is in the reciprocal axes of the conventional cell. Valleys with a barrier of under 15 meV between them count as one."]}, "run_times": {"this_property": ["r²SCAN+SOC single point with band energies, 9 runs (32 atoms, 32 k-points): from 15 s (bands at 6 k-points) to 62 s (bands at 79 k-points) on 16 vCPUs (AMD EPYC), summing to 6.1 min.", "Gaussian-process model of a hybrid's correction to the bands, 4 runs: 1 to 3 s each on 4 vCPUs, summing to 8 s.", "HSE06+SOC single point with band energies, 6 runs (32 atoms, 16 k-points, light settings): from 66 s (bands at 6 k-points) to 86 s (bands at 9 k-points) on 32 vCPUs (AMD EPYC), summing to 7.8 min.", "BoltzTraP2, band interpolation and Boltzmann transport (32 atoms, 14 bands, 323 irreducible k-points): 8 s on 4 vCPUs (AMD EPYC).", "BoltzTraP2, band interpolation and search for valleys (32 atoms, 14 bands, 323 irreducible k-points): 4 s on 4 vCPUs (AMD EPYC).", "Together these used 5.8 vCPU-hours."]}}